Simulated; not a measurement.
{"formula": "Rb2KBP2", "space_group": "C2/c", "property": "Bader charges", "method": {"name": "r²SCAN+rVV10, with Bader's analysis of the density", "program": "our DFT code", "known_error": "In our tests on over 100 crystals, our DFT code's and VASP's mean charges of an element differed by 0.01 e in the median, and by about 0.3 e at most, in perchlorates, where our DFT code's match a calculation with all the electrons."}, "notes": ["A Bader charge is not an oxidation state: in a salt it's usually smaller, and in an alloy it also counts how the atoms share the space.", "Our own script averages the atoms' charges, and gives any maximum of the density on a bond between two like atoms of a non-metal or metalloid to those atoms.", "The remaining notes are on the crystal's structure and ground state.", "The gap in r²SCAN+rVV10 is typically 20 to 30% too narrow, by our tests."], "values": {"mean_charges_e": {"Rb": 0.76, "K": 0.8, "B": -1.15, "P": -0.59}, "mean_basin_volumes_Å3": {"Rb": 29.5, "K": 23.6, "B": 18.2, "P": 40.7}}, "structure": {"cell": {"a": 9.28, "b": 9.192, "c": 9.252, "beta": 111.08}, "sites": [["Rb", "8f", 0.2036, 0.0507, 0.4836], ["K", "4e", 0, 0.6512, 0.25], ["B", "4e", 0, 0.2875, 0.25], ["P", "8f", 0.1241, 0.2835, 0.1426]], "relaxed_in": "r²SCAN+rVV10", "starting_structure": "a calculated one, made by putting other elements into a structure from the Materials Project or the Crystallography Open Database and relaxing it with the learned potential PET-OMat"}, "ground_state": {"method": "r²SCAN+rVV10", "program": "our DFT code", "energy_above_hull_meV_per_atom": 9, "magnetic_order": "none"}, "run_times": {"this_property": ["Our DFT code, r²SCAN+rVV10 single point with Bader charges (12 atoms, 96 k-points): 13 s on 16 vCPUs (Intel Xeon)."]}}